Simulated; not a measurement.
{"formula": "CaNpRh5P2", "space_group": "P4/mmm", "property": "electric field gradients and quadrupole couplings", "method": {"name": "r²SCAN", "program": "dft", "known_error": "In our tests on 74 crystals, none a known magnet or with a U, 83 quadrupole couplings lay typically 10% from the measured ones, but small ones can be far off, and in four salts with nearly degenerate d orbitals Fe's Mössbauer splittings were mostly 1.6 to 3 times too large."}, "notes": ["The gradients are for atoms at rest. Vzz is the tensor's principal value of largest size. A coupling is the size of eQVzz/h, for the isotope's tabulated quadrupole moment Q (Stone, IAEA, INDC(NDS)-0833, 2021). A site's number counts its element's sites in the structure's order.", "Spin–orbit coupling is left out, which can move the gradients at and beside Np. In our tests it moved some heavy elements' by next to nothing, and Bi's in Bi₂Se₃ by over half.", "The remaining notes are on the crystal's structure and ground state.", "A partly filled 5f shell has several states in r²SCAN, and a calculation can end in one that is up to 0.1 eV per atom above the lowest, with another gap and another ranking of the magnetic orders. In our tests, r²SCAN's volumes for metals with moments on uranium, plutonium or americium ran from 6% too small to 15% too large.", "The ground state's moments on neptunium are the spins alone, without the orbital moments that spin–orbit coupling brings. The real moments on neptunium, and their order, may be quite different, and in many such metals they vanish.", "DFT can miss strong correlation in the 5f bands of neptunium, so the real states at the Fermi level may be quite different.", "r²SCAN can give a metal moments that are too large, or that the real one lacks, and can choose the wrong order."], "caution": "Some of these results are doubtful; see the notes after them.", "structure": {"cell": {"a": 4.059, "c": 8.795}, "sites": [["Ca", "1a", 0, 0, 0], ["Np", "1b", 0, 0, 0.5], ["Rh", "1d", 0.5, 0.5, 0.5], ["Rh", "4i", 0, 0.5, 0.2623], ["P", "2h", 0.5, 0.5, 0.1392]], "relaxed_in": "r²SCAN", "starting_structure": "a calculated one from the Alexandria database"}, "values": {"sites": {"Ca": {"Vzz_1e21_V_per_m2": -3.25, "asymmetry": 0.07, "Vzz_axis": "along c", "isotope": "43Ca", "quadrupole_coupling_size_MHz": 3.21, "highest_NQR_line_MHz": 0.687}, "Np": {"Vzz_1e21_V_per_m2": null}, "Rh1": {"Vzz_1e21_V_per_m2": -8.96, "asymmetry": 0.14}, "Rh2": {"Vzz_1e21_V_per_m2": -3.33, "asymmetry": 0.99}, "P": {"Vzz_1e21_V_per_m2": 5.33, "asymmetry": 0.03}}}, "ground_state": {"method": "r²SCAN", "program": "dft", "energy_above_hull_meV_per_atom": 0, "magnetic_order": "antiferromagnetic", "kind_of_order_is_decided_in_this_method": false}, "notes_on_the_results": {"notes": ["In 10²¹ V/m², Vzz comes out as −8.87 (asymmetry 0.60) at Np. That isn't given as a value, since the f shell may be partly filled, and this calculation can't be relied on for which of its orbitals are filled.", "At Rh1, Rh2 and P, a coarser mesh of k-points may change the gradient by up to a quarter, or by 0.04 × 10²¹ V/m² where it is small.", "The gradients are those of the magnetic state, whose order, uneven filling of the orbitals or slight distortion can give a site a gradient or an asymmetry that the structure's symmetry forbids. Where it makes a site's atoms differ, the largest is given. Vzz runs from −3.33 to +2.77 at Rh2. An NQR line leaves out the hyperfine field of that order, which would split it.", "Where the asymmetry is near 1, Vzz's sign and axis say little.", "The remaining notes are on the crystal's structure and ground state.", "The magnetic order is undecided, since the lowest states are too close to rank with confidence.", "In its magnetic order, a distortion strains the crystal by up to 0.2%, which is averaged out in the structure that is given."]}, "run_times": {"this_property": ["r²SCAN single point with electric field gradients, 2 runs (18 atoms, spin-polarised): 35 s (288 k-points) and 73 s (640 k-points) on 16 vCPUs (AMD EPYC)."]}}